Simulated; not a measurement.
{"formula": "Ir3Cu", "space_group": "R-3m", "property": "optical response and colour of a metal", "method": {"name": "r²SCAN", "program": "dft", "known_error": "In our tests on 21 metals, its reflectance near 633 nm missed the measured one by 4 percentage points in the median, but by 19 to 28 in copper, TiN and AuAl₂, and in an earlier test by 38 in VN."}, "notes": ["The spectrum is that of independent particles, without local fields or spin–orbit coupling. The free electrons' damping isn't calculated, but taken as 0.1 eV. The transitions between bands are smeared by 0.1 eV, and their lifetimes, which would smooth peaks and dips, are left out.", "A reflectance is a flat surface's at normal incidence, and the colour is that of its mirror reflection in daylight. They and ε are means over polarisations. The film is free-standing and has that mean ε, and the sunlight is AM1.5G. The sphere is far smaller than the wavelength, and a value for a range is a mean over photon energy.", "r²SCAN puts the filled d bands of Cu too high, so any transitions from them begin too low, in a true metal by some tenths of an eV.", "The lowest plasmon is taken as the first energy at which ε₁ rises through zero with an ε₂ under 2, or under 5 if that zero is sharp."], "structure": {"cell": {"a": 2.704, "c": 25.906}, "sites": [["Ir", "3a", 0, 0, 0], ["Ir", "6c", 0, 0, 0.2483], ["Cu", "3b", 0, 0, 0.5]], "relaxed_in": "r²SCAN", "starting_structure": "a calculated one from the Alexandria database"}, "values": {"unscreened_plasma_energy_of_free_electrons_eV": 7.74, "least_unscreened_plasma_energy_over_polarisations_eV": 6.31, "polarisation_of_plasmon_and_onset": "across c", "lowest_plasmon_eV": null, "interband_onset_eV": null, "reflectance_percent": {"450 nm": 68, "550 nm": 76, "633 nm": 78, "650 nm": 78}, "permittivity_at_633_nm": {"ε1": -28, "ε2": 31}, "interband_ε2": {"0.5 eV": 114, "0.75 eV": 108, "1 eV": 89, "1.25 eV": 59, "1.5 eV": 44, "2 eV": 29, "3 eV": 16, "5 eV": 7.0}, "plasmonic_quality_−ε1/ε2_at_633_nm": 0.91, "colour_CIELAB": {"L*": 90, "a*": 0, "b*": 6, "C*": 6}, "sunlight_absorbed_by_an_opaque_piece_percent": 22, "daylight_through_a_10_nm_film_percent": 14, "width_of_hyperbolic_range_eV": 0.0, "absorption_of_a_small_sphere_in_water_um2_per_um3": {"400 to 700 nm": 9.6, "700 to 1350 nm": 1.8}, "mean_interband_ε2_from_800_to_2500_nm": 82}, "ground_state": {"method": "r²SCAN", "program": "dft", "energy_above_hull_meV_per_atom": 42, "magnetic_order": "none"}, "notes_on_the_results": {"notes": ["The free electrons' plasma energy is 7.74 eV (8.4 across c and 6.3 along c). The plasmon is given for light polarised across c, where the crystal conducts best. That polarisation's ε₁ first rises through zero at 8.03 eV, but with an ε₂ of 4.0 that is too damped to count as a plasmon. With such a loss a zero counts only if its width is under a fifth of its energy, and this one's width is 5.56 eV. That polarisation has no plasmon up to 24 eV.", "For light polarised across c, the ε₂ of the transitions between bands is already over 1 at 0.3 eV, the lowest energy that is looked at, so no onset is given.", "The absorption of a small sphere of it in water has no strong, clear peak between 0.5 and 5 eV, but rises to 66 μm² per μm³ by 5 eV. The sphere's plasmon needs ε₁ near −3.5 and a small ε₂."]}, "run_times": {"this_property": ["r²SCAN single point with independent-particle optics (4 atoms, 1,024 k-points, 71 bands, k·p interpolation between the k-points): 42 s on 4 vCPUs (AMD EPYC)."]}}